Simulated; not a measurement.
{"formula": "K2TlCeBr6", "space_group": "P2_1/c", "property": "relaxed structure and formation energy", "method": {"name": "r²SCAN+U (U = 1 eV on Ce)", "program": "dft", "known_error": "On oxides and halides of Ce and uranium in our tests, it missed measured formation enthalpies by 0.04 eV per atom on average."}, "notes": ["A learned potential took the relaxation's first steps, and DFT finished it. No distortion of lower symmetry was looked for, except any that an order of spins or orbitals brings, so the crystal may be unstable against one.", "The values with spin–orbit coupling rest on a further run, with no atom moved and the spins started along c. All the others leave it out.", "The hull is built from a list of measured and predicted phases of these elements, in the same method. Most of those were relaxed by a learned potential and then loosely by DFT, which in a few left the potential's cell as it was.", "The energies of the metals with a U, and of O₂, F₂ and Cl₂, each have a shift that is fitted to measured formation enthalpies.", "A label such as Br1 counts that element's sites, in the structure's order.", "The formation energy is relative to bcc K, hcp Tl, Ce's fitted energy and solid Br₂.", "Our list of phases has no other structure of this formula, so none was compared.", "The electrons with a U may settle in several states, and this is the lowest that a search found in this cell. The moment on Ce is the spin alone, without the orbital moment, which opposes the spin and is usually larger.", "The formation energy isn't corrected for spin–orbit coupling.", "In our tests on UO₂, CeO₂ and CeF₃, the gap in r²SCAN+U was about 1 to 3 eV too narrow (against the measured gaps in Chen and Kaltsoyannis, J. Phys. Chem. C 126, 11426, 2022; Lukens et al., Chemical Science, 2023; and Itoh et al., Journal of Luminescence, 2009).", "r²SCAN+U can choose the wrong magnetic order, or give one to a crystal that really has none."], "caution": "Some of these results are doubtful; see the notes after them.", "values": {"formation_energy_eV_per_atom": -1.897, "energy_above_hull_meV_per_atom": 26, "band_gap_eV": 2.12, "gap_is_direct": true, "least_direct_gap_eV": 2.12, "density_g_per_cm3": 3.97, "volume_Å3_per_atom": 37.77, "magnetic_order": "ferromagnetic", "kind_of_order_is_decided_in_this_method": false, "net_moment_μB_per_formula_unit": 1.0, "band_gap_with_spin_orbit_eV": 2.04, "dimensions_of_bonding": 3, "is_polar": false, "nearest_neighbours_Å": {"Ce–Br": 2.91, "Tl–Br": 3.25, "K–Br": 3.31}, "neighbours": {"K": "7 Br at 3.31 to 3.83 Å [1 more Br at 4.38 Å]", "Tl": "6 Br (2 at 3.25 and 4 at 3.31 Å) [TlBr₆ octahedron, angles 82 to 98°]", "Ce": "6 Br (2 at 2.91, 2 at 2.92 and 2 at 2.93 Å) [CeBr₆ octahedron]", "Br1": "1 Ce at 2.91 Å, 1 Tl at 3.25 Å and 3 K (1 at 3.32, 1 at 3.62 and 1 at 3.83 Å)", "Br2": "1 Ce at 2.93 Å, 1 Tl at 3.31 Å and 2 K at 3.38 and 3.48 Å", "Br3": "1 Ce at 2.92 Å, 1 Tl at 3.31 Å and 2 K at 3.31 Å"}, "lowest_mixture_of_other_formulas": [{"formula": "K2CeBr5", "space_group": "Pnma", "share_of_atoms": 0.6, "formation_energy_eV_per_atom": -2.16, "structure_is_from": "the Materials Project"}, {"formula": "Tl2CeBr5", "space_group": "Pnma", "share_of_atoms": 0.2, "formation_energy_eV_per_atom": -1.652, "structure_is_from": "Alexandria"}, {"formula": "KTlBr2", "space_group": "P4/mmm", "share_of_atoms": 0.2, "formation_energy_eV_per_atom": -1.482, "structure_is_from": "OQMD"}], "energy_above_that_mixture_meV_per_atom": 26}, "structure": {"cell": {"a": 7.81, "b": 8.558, "c": 13.391, "beta": 122.42}, "sites": [["K", "4e", 0.2027, 0.0899, 0.7401], ["Tl", "2a", 0, 0, 0], ["Ce", "2d", 0.5, 0, 0.5], ["Br", "4e", 0.1354, 0.1723, 0.4401], ["Br", "4e", 0.2575, 0.7127, 0.4175], ["Br", "4e", 0.4125, 0.0655, 0.263]], "relaxed_in": "r²SCAN+U (U = 1 eV on Ce)", "before_relaxation": {"source": "a calculated one from the Alexandria database", "space_group": "P2_1/c", "cell": {"a": 7.944, "b": 8.571, "c": 13.861, "beta": 123.53}, "sites": [["K", "4e", 0.2104, 0.0849, 0.7445], ["Tl", "2a", 0, 0, 0], ["Ce", "2d", 0.5, 0, 0.5], ["Br", "4e", 0.1384, 0.1761, 0.4358], ["Br", "4e", 0.2564, 0.7138, 0.4207], ["Br", "4e", 0.4094, 0.0603, 0.2676]]}}, "notes_on_the_results": {"notes": ["Through its 6 Br, Tl shares corners with 6 Ce. Through its 6 Br, Ce shares corners with 6 Tl. That count leaves out K.", "The magnetic order is undecided, since the lowest states are too close to rank with confidence. The spins lie 7.8 Å or more apart and hardly couple, so they would be paramagnetic at all but the lowest temperatures.", "Occupations of the f shells' natural orbitals, out of 1 for each spin, with U = 1 eV on Ce: Ce, majority 1.00, 0.04, 0.03 × 2, 0.01 × 3 and minority 0.02 × 3, 0.01 × 3, 0.00.", "The band gap is direct, at the zone-boundary point k = (0.5, 0.5, −0.5). Both edges of the gap belong to the majority spin. The valence bands are as high at Γ, to within 0.01 eV. Here k is in the reciprocal axes of the conventional cell."]}, "run_times": {"relaxation_and_ground_state": ["The learned potential PET-MAD, first guess at the structure, which DFT may not use (20 atoms): 16 s on 4 vCPUs (AMD EPYC).", "r²SCAN+U single point, 6 runs (20 atoms): from 31 s (8 k-points, spin-polarised, light settings) to 3.0 min (12 k-points, spin-polarised) on 4 vCPUs (Intel Xeon), summing to 8.6 min.", "r²SCAN+U single point, 8 runs (spin-polarised, light settings): from 17 s (20 atoms, 12 k-points) to 99 s (40 atoms, 9 k-points) on 16 vCPUs (Intel Xeon), summing to 5.2 min.", "r²SCAN+U search for the lowest filling of the orbitals, 2 runs (20 atoms, 4 k-points, spin-polarised, light settings): 40 s to 2.8 min each on 4 vCPUs (Intel Xeon).", "r²SCAN+U relaxation, 3 runs (20 atoms, spin-polarised): from 2.9 min to 4.3 min (both of those: 60 k-points, 2 steps) on 16 vCPUs (Intel Xeon), summing to 10 min.", "r²SCAN+U single point with band energies, 3 runs (20 atoms, spin-polarised): from 45 s (60 k-points, bands at 28 k-points) to 5.0 min (60 k-points, bands at 57 k-points) on 16 vCPUs, summing to 6.7 min.", "r²SCAN+U+SOC single point with band energies (20 atoms, 12 k-points, bands at 14 k-points): 11 min on 16 vCPUs (Intel Xeon).", "Together these used 9.7 vCPU-hours."]}}